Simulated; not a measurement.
{"material": "amorphous Si₅₅N₂₂H₁₇O₆ at 2.617 g/cm³", "nominal_atomic_percent": {"H": 17.0, "N": 22.0, "O": 6.0, "Si": 55.0}, "how_its_cells_were_made": "Learned potentials (NEPs) cooled 6 melts of about 114 atoms (starting temperature 3200 to 3800 K) at 7 to 120 K/ps, at the stated density. Of several coolings of each, the amorphous one of lowest energy was annealed by the learned potential PET-MAD. The amorphous ones were 5 from NEP89 and 1 from the NEP fitted to PBEsol. VASP, in r²SCAN+rVV10 without spin, then relaxed each glass's atoms at 0 K. Springs hindered gas molecules from forming while it was hot, and O from bonding to C or H. The density is an input. So fast a quench leaves far more dangling bonds than a real film has, and the composition may really crystallise or unmix.", "cell": "Number 1 of 6. One cell's values scatter about the glass's.", "atoms_in_the_cell": {"H": 19, "N": 25, "O": 7, "Si": 62}, "structure": {"method": "A learned potential's quench, last relaxed in r²SCAN+rVV10 by our DFT code.", "cubic_cell_side_angstrom": 11.214, "positions_angstrom": {"H": [[5.2, 1.22, 11.0], [1.83, 10.48, 2.69], [10.61, 7.07, 4.59], [6.4, 9.08, 8.6], [10.94, 7.88, 9.23], [1.32, 6.07, 3.53], [1.66, 10.66, 0.07], [5.56, 0.97, 7.26], [2.87, 1.4, 10.87], [3.01, 8.32, 6.43], [11.2, 1.92, 0.04], [1.34, 8.77, 1.98], [8.34, 10.58, 9.54], [10.45, 3.89, 9.03], [5.74, 5.36, 0.45], [5.34, 1.53, 2.15], [3.09, 4.45, 2.8], [2.43, 9.19, 4.64], [0.89, 7.47, 6.19]], "N": [[1.69, 6.44, 8.37], [2.11, 5.11, 5.99], [1.56, 9.41, 8.38], [3.91, 4.76, 7.9], [10.66, 5.39, 6.76], [2.08, 3.89, 9.88], [3.72, 2.03, 8.54], [1.07, 1.26, 9.0], [9.22, 10.67, 4.92], [3.44, 10.88, 6.87], [6.06, 2.51, 4.36], [0.49, 2.81, 6.34], [5.82, 3.15, 6.97], [4.1, 8.71, 8.82], [10.81, 10.76, 9.88], [8.79, 3.42, 7.14], [3.33, 2.36, 5.66], [3.7, 6.16, 10.2], [1.72, 7.84, 10.88], [4.53, 4.7, 5.05], [1.49, 0.41, 4.98], [10.96, 0.02, 7.05], [5.58, 7.85, 10.98], [9.3, 1.74, 9.44], [4.21, 0.16, 4.1]], "O": [[5.61, 3.36, 9.71], [0.05, 9.3, 4.03], [3.03, 2.03, 2.43], [1.35, 3.6, 1.35], [0.55, 1.33, 2.34], [3.74, 10.93, 1.45], [1.4, 3.34, 3.96]], "Si": [[6.54, 9.28, 10.92], [4.92, 3.1, 5.49], [9.25, 6.29, 7.29], [5.91, 6.72, 1.03], [7.93, 7.93, 4.05], [1.31, 4.62, 0.09], [1.2, 7.9, 9.23], [10.18, 9.66, 11.02], [7.34, 0.27, 7.08], [1.9, 3.44, 5.52], [0.6, 10.83, 8.48], [0.53, 8.39, 0.81], [11.05, 6.11, 3.55], [7.1, 1.2, 4.87], [4.8, 3.36, 8.32], [2.72, 6.58, 0.37], [5.6, 8.33, 4.03], [7.73, 5.24, 3.62], [2.33, 2.26, 9.43], [7.43, 6.1, 5.73], [8.57, 8.48, 9.93], [8.93, 6.2, 9.64], [5.84, 10.61, 3.94], [1.44, 10.12, 4.05], [9.06, 3.35, 8.88], [5.48, 7.37, 6.14], [4.35, 5.0, 3.32], [9.65, 9.5, 3.75], [3.15, 0.62, 5.41], [7.05, 4.17, 10.04], [9.4, 1.18, 4.49], [6.21, 3.66, 2.99], [4.85, 7.28, 9.55], [10.82, 1.24, 10.01], [9.42, 10.55, 6.65], [7.85, 0.76, 9.35], [10.26, 6.77, 1.52], [4.7, 10.16, 9.68], [4.16, 7.14, 2.46], [7.27, 3.21, 0.97], [6.74, 9.13, 7.14], [10.11, 1.33, 2.27], [8.96, 8.54, 7.6], [7.2, 4.22, 6.99], [6.73, 6.02, 8.71], [2.79, 5.29, 9.07], [3.09, 11.0, 11.19], [6.65, 1.14, 0.15], [8.02, 6.9, 1.99], [6.86, 10.58, 1.64], [0.99, 6.13, 6.79], [9.2, 10.52, 1.69], [10.23, 5.01, 0.06], [4.39, 0.52, 8.03], [0.15, 1.17, 5.82], [9.76, 4.23, 3.87], [9.45, 3.42, 1.64], [3.79, 5.56, 6.33], [3.07, 9.29, 7.53], [10.23, 3.8, 6.18], [1.55, 2.58, 2.56], [4.1, 0.87, 2.55]]}}, "density": {"method": "It's an input.", "g_per_cm3": 2.62}, "pressure": {"method": "The static pressure at that density, in r²SCAN+rVV10 by our DFT code.", "known_error": "It was within 1.5 GPa of VASP's in 19 films. It depends on the quench, and isn't a prediction of a deposited film's stress.", "gpa": 4.9}, "thermal_conductivity": {"method": "Calculated by the harmonic theory of Allen and Feldman, in r²SCAN+rVV10 without spin, by our plane-wave PAW DFT code. That relaxed the cell's atoms again at its volume, to 0.003 eV/Å, and found its force constants by perturbation theory, at 500 eV and the k-point (¼, ¼, ¼). They were interpolated to 4×4×4 wavevectors. The long-ranged forces of the Born charges are left out in this cell, where the filled and empty levels at that k-point, which may be a defect's, lie within 0.5 eV, and the levels there are smeared by 0.05 eV. A mode's diffusivity sums its couplings to the others by the heat flux, and we gave that sum's delta function a Gaussian's standard deviation of 1.4 meV, which is four spacings of the lower half of the modes. The modes have Bose–Einstein statistics, and the structure is frozen at every temperature. Anharmonicity, the long free paths of sound waves, any electrons' heat and a film's interfaces are left out.", "known_error": "It failed its check, and can read far too low. For 17 films of silicon nitride, silicon and carbon at room temperature, it gave a median 0.7 of the measured value, and 0.4 to 1.0 for eight in ten. It told them apart no better than one constant does. Hydrogenated silicon came out at a third of the measured value, and a bulk diamond-like carbon at under a tenth. Three carbon films read 0.8 to 1.5 at room temperature, and 0.4 to 0.9 at 100 K.", "cautions": ["Some of these results are doubtful; see the notes after them."], "at_300_k_w_per_m_k": 0.795, "along_x_y_and_z_at_300_k_w_per_m_k": [0.8, 0.804, 0.781], "by_temperature_w_per_m_k": {"100 K": 0.417, "150 K": 0.58, "200 K": 0.683, "250 K": 0.75, "300 K": 0.795, "400 K": 0.849, "500 K": 0.879, "600 K": 0.897}, "notes_on_the_results": {"cautions": ["In this cell, halving or doubling the Gaussian changes the value at 100 K by 12%."]}}, "run_times": ["r²SCAN+rVV10 relaxation, perturbation theory and Allen–Feldman sums in our DFT code (113 atoms): 633 s on 16 vCPUs (AMD EPYC)."]}